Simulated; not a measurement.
{"material": "amorphous Zn₀.₉Zr₀.₁O₁.₁ on 4H-SiC", "family": "amorphous insulators on GaN and silicon carbide", "design": {"channel": "4H-SiC", "host": "Zn", "guest": "Zr", "share": 0.1, "nitrogen": 0}, "what": "one cell of amorphous Zn₀.₉Zr₀.₁O₁.₁", "formula": "Zn58Zr6O70", "method": "Quenched from the melt with the learned potential PET-MAD, which also gave the vibrations, and relaxed with its cell in r²SCAN (our DFT code). The gap with vibrations is from one snapshot, so its difference from the gap at rest is noisy. A gap is at Γ. It passes over one filled level for every 20 anions, and up to as many empty ones that are spread over fewer than ten atoms. The optical permittivity is from r²SCAN in VASP.", "check_against_measurements": {"summary": "Barriers for holes were compared with 18 photoemission values from three groups, mostly of simple oxides on GaN. A change of insulator within one group's values was 0.63 eV off, against 1.03 eV for predicting no change, but among the metal oxides alone it was hardly better than predicting no change. Barriers for electrons failed the same check (1.6 eV off, no better than no change), and oxynitrides, the interface's own dipole and the other properties are unchecked.", "properties": {"barrier for holes": {"bar": "missed, with an error in a change of 0.63 eV, where 0.5 was allowed and predicting no change gives 1.03", "least_change_taken_as_resolved": "0.65 eV"}}, "failed": {"barrier for electrons": "an error in a change of 1.63 eV, against a bar of 0.50 and 1.60 for predicting no change"}}, "known_limit": "Against 12 measured cases on GaN and SiC, ten of this method's conduction edges were within about 0.8 eV, as often high as low. MgO's was about 3 eV too low, and that of an oxide of Al and Ti 1.5 eV too high. So a change in the barrier for electrons between insulators was no better than predicting none.", "caveats": ["By our own rule, a cell is partly crystallised if its cations' strongest Bragg peak is over half a perfect crystal's. Glassy ones have 0.15 to 0.4 of it, and some lie between.", "The hybrid's gaps of these glasses can miss those of real films by about 2 eV either way. Silica's is 9.9 eV against a measured 8.9 (Afanas'ev and Stesmans, 2000), and MgO's barriers on GaN are 2.3 eV for holes and 0.1 for electrons, against a measured 1.2 and 2.8 (Supardan and colleagues, 2019)."], "quench_ps": 15.0, "partly_crystallised": false, "density_g_cm3": 5.393, "optical_permittivity_zz": 4.222, "gap_ev": {"r2scan": 1.725, "hse06": 2.891, "dielectric_dependent_pbe0": 3.491, "dielectric_dependent_pbe0_with_vibrations": 3.36}, "cations": {"Zn": {"anions_around": 3.948, "median_bond_angstrom": 1.98}, "Zr": {"anions_around": 6.0, "median_bond_angstrom": 2.1}}, "largest_force_left_ev_angstrom": 0.015, "structure_from_learned_potential": {"lattice_angstrom": [[11.911, 0.0, 0.0], [0.0, 11.911, 0.0], [0.0, 0.0, 11.911]], "sites_fractional": [["Zn", 0.1227, 0.1663, 0.246], ["O", 0.7187, 0.9977, 0.2337], ["O", 0.7308, 0.029, 0.9187], ["Zn", 0.373, 0.8466, 0.2366], ["O", 0.2339, 0.3704, 0.5815], ["O", 0.0537, 0.8758, 0.7392], ["O", 0.6532, 0.8697, 0.4877], ["O", 0.1597, 0.6515, 0.7869], ["Zn", 0.9829, 0.7844, 0.4439], ["Zn", 0.7891, 0.3193, 0.15], ["O", 0.464, 0.2779, 0.693], ["O", 0.2408, 0.4742, 0.1646], ["O", 0.65, 0.2333, 0.8357], ["O", 0.4062, 0.3635, 0.0387], ["Zn", 0.6074, 0.9446, 0.3538], ["O", 0.4664, 0.0601, 0.7866], ["O", 0.3254, 0.957, 0.3578], ["Zn", 0.4113, 0.9111, 0.7816], ["Zn", 0.4094, 0.4625, 0.3864], ["O", 0.6331, 0.6516, 0.678], ["O", 0.4806, 0.5316, 0.2528], ["O", 0.0279, 0.0656, 0.9359], ["Zn", 0.6161, 0.4591, 0.1916], ["Zn", 0.3332, 0.4827, 0.658], ["Zn", 0.5884, 0.3746, 0.6377], ["Zn", 0.2817, 0.2587, 0.0731], ["Zn", 0.3862, 0.5168, 0.1159], ["Zn", 0.6126, 0.1178, 0.2014], ["O", 0.6944, 0.791, 0.0136], ["Zr", 0.8704, 0.5832, 0.2339], ["Zn", 0.2603, 0.6878, 0.4498], ["O", 0.5342, 0.0935, 0.3442], ["Zn", 0.1677, 0.1099, 0.8819], ["O", 0.3154, 0.8835, 0.6374], ["Zn", 0.2023, 0.6015, 0.2638], ["O", 0.6321, 0.2892, 0.229], ["Zn", 0.3734, 0.8793, 0.4896], ["O", 0.8217, 0.4348, 0.3242], ["O", 0.068, 0.3879, 0.3162], ["Zn", 0.7428, 0.6308, 0.0188], ["Zn", 0.7967, 0.1574, 0.8261], ["O", 0.2867, 0.8392, 0.8614], ["Zn", 0.8799, 0.8204, 0.0131], ["Zn", 0.3888, 0.0466, 0.0638], ["Zn", 0.3786, 0.2917, 0.5519], ["Zn", 0.7649, 0.2108, 0.512], ["Zn", 0.7551, 0.7402, 0.4591], ["O", 0.8877, 0.6751, 0.086], ["O", 0.3953, 0.6271, 0.6926], ["O", 0.7982, 0.5371, 0.8937], ["Zr", 0.082, 0.4217, 0.1517], ["Zn", 0.9395, 0.4472, 0.9306], ["Zn", 0.688, 0.8677, 0.8667], ["O", 0.6659, 0.9213, 0.7147], ["O", 0.9061, 0.9457, 0.118], ["O", 0.8741, 0.6877, 0.3649], ["O", 0.8652, 0.8367, 0.5602], ["Zn", 0.7073, 0.4762, 0.4272], ["O", 0.7446, 0.4113, 0.6991], ["O", 0.3631, 0.6035, 0.9778], ["Zr", 0.7713, 0.9829, 0.5957], ["Zn", 0.5366, 0.2787, 0.0745], ["Zn", 0.9476, 0.9773, 0.8169], ["O", 0.2434, 0.7576, 0.2779], ["O", 0.5448, 0.1177, 0.0529], ["O", 0.0806, 0.514, 0.9854], ["O", 0.7062, 0.5888, 0.1767], ["Zn", 0.3722, 0.2001, 0.807], ["O", 0.4206, 0.8859, 0.0814], ["Zn", 0.8965, 0.3612, 0.664], ["Zn", 0.5756, 0.2544, 0.3806], ["Zn", 0.05, 0.6611, 0.0612], ["O", 0.8673, 0.0722, 0.7087], ["Zn", 0.6119, 0.8006, 0.6332], ["Zn", 0.5096, 0.6187, 0.561], ["O", 0.6628, 0.3356, 0.4888], ["O", 0.0474, 0.593, 0.2129], ["Zn", 0.9183, 0.7797, 0.7074], ["O", 0.4679, 0.4609, 0.5485], ["O", 0.0688, 0.8091, 0.0085], ["O", 0.4229, 0.7233, 0.459], ["O", 0.4194, 0.2981, 0.3892], ["O", 0.1066, 0.0377, 0.5487], ["O", 0.9767, 0.1681, 0.3246], ["O", 0.6577, 0.1123, 0.5781], ["O", 0.2145, 0.1812, 0.7445], ["Zn", 0.9911, 0.1221, 0.4901], ["O", 0.3523, 0.1574, 0.1837], ["Zn", 0.1399, 0.8909, 0.6035], ["Zn", 0.7691, 0.578, 0.7274], ["Zn", 0.9644, 0.2022, 0.0161], ["Zn", 0.2347, 0.1072, 0.5993], ["O", 0.5601, 0.4832, 0.8402], ["Zn", 0.2194, 0.5505, 0.9045], ["O", 0.1313, 0.7614, 0.5071], ["O", 0.5376, 0.8197, 0.2638], ["O", 0.9077, 0.6246, 0.6662], ["Zn", 0.1559, 0.8992, 0.3003], ["Zn", 0.3883, 0.7673, 0.9665], ["O", 0.9157, 0.2729, 0.5307], ["Zn", 0.4184, 0.437, 0.8937], ["O", 0.2608, 0.5298, 0.4028], ["O", 0.9975, 0.9133, 0.3411], ["O", 0.0203, 0.4112, 0.752], ["Zn", 0.1283, 0.804, 0.8627], ["O", 0.6422, 0.6179, 0.4421], ["O", 0.2089, 0.211, 0.3799], ["O", 0.2808, 0.4248, 0.8111], ["Zn", 0.041, 0.5703, 0.7251], ["Zn", 0.7777, 0.035, 0.0668], ["O", 0.1124, 0.2578, 0.0944], ["O", 0.8581, 0.8385, 0.851], ["Zn", 0.2855, 0.7386, 0.7189], ["O", 0.3085, 0.144, 0.9519], ["O", 0.3803, 0.1174, 0.5373], ["Zn", 0.5335, 0.6727, 0.3296], ["O", 0.8313, 0.0599, 0.4451], ["Zr", 0.3547, 0.1315, 0.3494], ["Zr", 0.6986, 0.3865, 0.8776], ["Zn", 0.0657, 0.9597, 0.0695], ["Zn", 0.1615, 0.3357, 0.728], ["Zn", 0.5825, 0.834, 0.1106], ["Zn", 0.9321, 0.3248, 0.3716], ["O", 0.5154, 0.7956, 0.8512], ["Zn", 0.5207, 0.6402, 0.8051], ["Zr", 0.8906, 0.0263, 0.2779], ["Zn", 0.5148, 0.1192, 0.6402], ["O", 0.852, 0.1688, 0.1332], ["O", 0.8684, 0.2927, 0.9077], ["O", 0.9097, 0.4275, 0.1162], ["O", 0.1528, 0.0176, 0.1867], ["Zn", 0.1862, 0.3751, 0.4242], ["O", 0.6626, 0.3847, 0.0433], ["Zn", 0.5828, 0.0938, 0.8932]]}, "structure_after_r2scan": {"lattice_angstrom": [[12.074, 0.205, -0.076], [0.205, 11.656, -0.207], [-0.076, -0.207, 11.952]], "sites_fractional": [["Zn", 0.1233, 0.1607, 0.2409], ["O", 0.7211, 0.9973, 0.2346], ["O", 0.7304, 0.0318, 0.9205], ["Zn", 0.3718, 0.8458, 0.2332], ["O", 0.2337, 0.3762, 0.5838], ["O", 0.0482, 0.8651, 0.7331], ["O", 0.6572, 0.8711, 0.484], ["O", 0.1643, 0.6434, 0.7815], ["Zn", 0.9846, 0.7764, 0.4357], ["Zn", 0.7892, 0.3229, 0.1647], ["O", 0.4641, 0.2813, 0.69], ["O", 0.245, 0.4441, 0.159], ["O", 0.6443, 0.237, 0.8405], ["O", 0.4283, 0.3761, 0.0409], ["Zn", 0.6106, 0.9415, 0.3493], ["O", 0.4617, 0.0686, 0.7886], ["O", 0.3186, 0.9534, 0.3567], ["Zn", 0.401, 0.9211, 0.7887], ["Zn", 0.4134, 0.4602, 0.3904], ["O", 0.6333, 0.6591, 0.6796], ["O", 0.4783, 0.5351, 0.2585], ["O", 0.0323, 0.0634, 0.9341], ["Zn", 0.6121, 0.4669, 0.1877], ["Zn", 0.3413, 0.4804, 0.664], ["Zn", 0.5894, 0.3692, 0.6314], ["Zn", 0.3006, 0.2848, 0.0891], ["Zn", 0.3804, 0.5232, 0.1253], ["Zn", 0.6068, 0.1152, 0.203], ["O", 0.6918, 0.7948, 0.0087], ["Zr", 0.8702, 0.5798, 0.2245], ["Zn", 0.2697, 0.694, 0.4441], ["O", 0.5292, 0.0896, 0.3417], ["Zn", 0.1697, 0.1246, 0.8998], ["O", 0.3036, 0.8953, 0.6418], ["Zn", 0.1993, 0.5916, 0.264], ["O", 0.6229, 0.2907, 0.2299], ["Zn", 0.3716, 0.8986, 0.4978], ["O", 0.8172, 0.4263, 0.3131], ["O", 0.0654, 0.3943, 0.316], ["Zn", 0.7428, 0.6331, 0.0169], ["Zn", 0.7907, 0.1561, 0.8272], ["O", 0.2791, 0.8457, 0.8616], ["Zn", 0.8819, 0.8187, 0.0063], ["Zn", 0.3856, 0.0543, 0.0626], ["Zn", 0.37, 0.2801, 0.5563], ["Zn", 0.7678, 0.2105, 0.5053], ["Zn", 0.7594, 0.7342, 0.4591], ["O", 0.8866, 0.6766, 0.0855], ["O", 0.3967, 0.6312, 0.6978], ["O", 0.8031, 0.5375, 0.8905], ["Zr", 0.0787, 0.4123, 0.1484], ["Zn", 0.9461, 0.4415, 0.9161], ["Zn", 0.6893, 0.8697, 0.8629], ["O", 0.6671, 0.9259, 0.7125], ["O", 0.9083, 0.9456, 0.1152], ["O", 0.8763, 0.677, 0.3652], ["O", 0.8672, 0.8325, 0.5569], ["Zn", 0.707, 0.4728, 0.4188], ["O", 0.7404, 0.4054, 0.7013], ["O", 0.3507, 0.6077, 0.9876], ["Zr", 0.7727, 0.9847, 0.5943], ["Zn", 0.5529, 0.2784, 0.0684], ["Zn", 0.9504, 0.9761, 0.8161], ["O", 0.251, 0.7481, 0.2734], ["O", 0.5434, 0.1134, 0.0531], ["O", 0.0824, 0.5036, 0.9837], ["O", 0.7067, 0.5937, 0.1739], ["Zn", 0.3686, 0.2196, 0.813], ["O", 0.4163, 0.8901, 0.0824], ["Zn", 0.8942, 0.3621, 0.6655], ["Zn", 0.5692, 0.2533, 0.3797], ["Zn", 0.0484, 0.6569, 0.0598], ["O", 0.8669, 0.0708, 0.7101], ["Zn", 0.6115, 0.8067, 0.6232], ["Zn", 0.5091, 0.6219, 0.565], ["O", 0.6634, 0.335, 0.4825], ["O", 0.0511, 0.5928, 0.2082], ["Zn", 0.9132, 0.7726, 0.7032], ["O", 0.4704, 0.464, 0.5498], ["O", 0.0657, 0.802, 0.0018], ["O", 0.4262, 0.7357, 0.4678], ["O", 0.4137, 0.2929, 0.3995], ["O", 0.1134, 0.0384, 0.5478], ["O", 0.9802, 0.1633, 0.3244], ["O", 0.6593, 0.1183, 0.578], ["O", 0.2153, 0.1784, 0.7529], ["Zn", 0.9987, 0.1242, 0.4888], ["O", 0.349, 0.1623, 0.1878], ["Zn", 0.1238, 0.8863, 0.5963], ["Zn", 0.7668, 0.5763, 0.727], ["Zn", 0.9545, 0.1982, 0.019], ["Zn", 0.2455, 0.0802, 0.6213], ["O", 0.5666, 0.5001, 0.8541], ["Zn", 0.216, 0.5434, 0.9042], ["O", 0.1312, 0.752, 0.5006], ["O", 0.5365, 0.8183, 0.258], ["O", 0.9043, 0.6116, 0.6616], ["Zn", 0.1564, 0.8921, 0.2976], ["Zn", 0.3801, 0.7709, 0.9659], ["O", 0.9164, 0.276, 0.5279], ["Zn", 0.4256, 0.457, 0.902], ["O", 0.2642, 0.5284, 0.3988], ["O", 0.9997, 0.906, 0.3366], ["O", 0.0202, 0.4083, 0.7536], ["Zn", 0.1256, 0.8015, 0.8586], ["O", 0.6426, 0.6188, 0.4439], ["O", 0.2065, 0.2117, 0.377], ["O", 0.294, 0.4157, 0.8144], ["Zn", 0.0431, 0.5695, 0.7186], ["Zn", 0.773, 0.0338, 0.0701], ["O", 0.0988, 0.2459, 0.0946], ["O", 0.8581, 0.837, 0.8471], ["Zn", 0.2819, 0.7436, 0.7173], ["O", 0.3096, 0.1664, 0.9607], ["O", 0.3821, 0.1002, 0.5397], ["Zn", 0.5321, 0.6792, 0.337], ["O", 0.8358, 0.0589, 0.4471], ["Zr", 0.3505, 0.1277, 0.3493], ["Zr", 0.7007, 0.3907, 0.8816], ["Zn", 0.0653, 0.9579, 0.0662], ["Zn", 0.1633, 0.3339, 0.7241], ["Zn", 0.5768, 0.835, 0.1041], ["Zn", 0.9369, 0.3267, 0.372], ["O", 0.508, 0.8087, 0.8575], ["Zn", 0.5255, 0.6531, 0.805], ["Zr", 0.8913, 0.0241, 0.2771], ["Zn", 0.5192, 0.1178, 0.6448], ["O", 0.8478, 0.1686, 0.1373], ["O", 0.8672, 0.2909, 0.9048], ["O", 0.9119, 0.4282, 0.1161], ["O", 0.1581, 0.0066, 0.1834], ["Zn", 0.1868, 0.3786, 0.4233], ["O", 0.675, 0.3853, 0.0484], ["Zn", 0.5809, 0.094, 0.8928]]}, "run_times": ["r²SCAN and HSE06 on the channel's crystal in our DFT code (8 atoms): 8 s on 16 vCPUs (Intel Xeon).", "melt, quench and vibrations of the glass with PET-MAD, 6 runs (134 atoms): 2,871 to 3,085 s each on 4 vCPUs (AMD EPYC).", "r²SCAN relaxation of the glass in our DFT code, 6 runs (134 atoms): 192 to 820 s each on 16 vCPUs (AMD EPYC, Intel Xeon).", "levels of the glass in our DFT code, once with HSE06 and twice with dielectric-dependent PBE0, 6 runs (134 atoms): 472 to 1,155 s each on 16 vCPUs (AMD EPYC, Intel Xeon).", "melt and quench of the insulator on the channel with PET-MAD, 10 runs (306 atoms): 1,119 to 6,105 s each on 16 vCPUs (AMD EPYC, Intel Xeon).", "r²SCAN relaxation of the stack in our DFT code, 10 runs (402 atoms): 207 to 806 s each on 16 vCPUs (AMD EPYC, Intel Xeon)."]}